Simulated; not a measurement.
{"material": "amorphous Si₅₈Ca₁₆Ti₁₅B₁₁ oxide", "nominal_atomic_percent": {"B": 3.95, "Ca": 5.75, "O": 64.09, "Si": 20.83, "Ti": 5.39}, "how_its_cells_were_made": "The learned potential PET-MAD-S 1.6 cooled 6 melts of about 101 atoms (starting temperature 4100 to 4300 K) at 110 to 120 K/ps, with its pressure corrected to DFT's, to 45% of their starting temperature, and then to 300 K in a few ps. VASP, in r²SCAN+rVV10 without spin, then relaxed each glass's atoms and volume at 0 K. Springs kept the hot anions from pairing. So fast a quench leaves more disorder than a real glass has, and the composition may really crystallise or unmix.", "cell": "Number 2 of 6. One cell's values scatter about the glass's.", "atoms_in_the_cell": {"B": 4, "Ca": 6, "O": 66, "Si": 21, "Ti": 6}, "structure": {"method": "A learned potential's quench, last relaxed in r²SCAN+rVV10 by our DFT code.", "cubic_cell_side_angstrom": 11.391, "positions_angstrom": {"B": [[1.6, 2.0, 3.46], [8.9, 4.7, 8.69], [4.6, 6.6, 2.54], [6.0, 4.11, 11.06]], "Ca": [[11.02, 6.79, 6.08], [5.65, 4.1, 3.43], [11.01, 9.86, 7.66], [8.83, 2.55, 2.62], [3.19, 10.27, 9.44], [8.22, 1.68, 7.18]], "O": [[10.45, 6.34, 3.67], [0.8, 3.17, 9.13], [6.41, 10.22, 10.04], [9.48, 11.28, 2.27], [7.91, 4.78, 7.76], [10.11, 2.32, 0.84], [10.82, 2.0, 7.12], [5.65, 3.48, 0.85], [9.06, 10.94, 7.07], [6.64, 7.96, 0.11], [10.54, 1.14, 9.5], [2.84, 10.58, 2.27], [8.31, 8.31, 9.56], [6.99, 0.09, 5.58], [1.44, 1.23, 10.81], [1.58, 5.36, 3.39], [4.33, 2.89, 7.82], [2.05, 6.29, 5.66], [6.6, 1.04, 0.16], [1.58, 8.36, 3.63], [5.74, 3.5, 9.88], [4.83, 1.56, 5.67], [1.38, 8.6, 0.43], [7.46, 8.92, 6.2], [3.49, 3.81, 5.49], [2.87, 9.11, 7.65], [8.28, 6.35, 1.49], [7.21, 1.17, 8.93], [2.81, 1.43, 3.68], [10.38, 8.82, 1.6], [10.89, 10.87, 0.1], [10.89, 4.13, 2.43], [10.58, 7.66, 10.66], [3.93, 9.46, 11.35], [1.09, 3.66, 0.33], [9.05, 3.52, 5.66], [6.67, 2.13, 2.68], [9.99, 1.39, 4.34], [4.24, 5.88, 3.64], [0.06, 8.93, 5.7], [10.38, 7.72, 8.03], [0.2, 4.46, 6.01], [4.74, 0.96, 9.68], [4.39, 1.26, 1.61], [0.2, 10.72, 3.78], [5.7, 6.18, 1.85], [9.3, 5.75, 9.44], [6.35, 6.37, 5.91], [8.4, 9.96, 0.27], [7.45, 7.7, 3.83], [2.27, 10.31, 5.32], [4.72, 10.45, 6.34], [3.21, 3.08, 10.18], [7.76, 4.82, 3.81], [6.63, 5.31, 11.04], [1.05, 2.74, 4.5], [4.93, 11.21, 3.78], [0.98, 1.93, 2.26], [0.95, 10.6, 9.29], [8.75, 6.53, 5.62], [3.77, 7.64, 2.27], [3.85, 8.25, 5.24], [9.5, 3.46, 8.81], [9.06, 10.24, 4.55], [0.24, 6.45, 1.34], [6.1, 3.7, 5.86]], "Si": [[4.52, 2.57, 9.38], [9.77, 10.24, 1.05], [6.85, 6.5, 0.74], [6.35, 0.48, 10.03], [5.86, 1.88, 1.32], [0.05, 2.95, 1.38], [4.67, 3.03, 6.26], [11.35, 7.89, 0.66], [0.13, 5.61, 2.69], [10.07, 11.25, 3.79], [9.64, 7.36, 9.38], [1.66, 2.8, 10.47], [3.73, 0.39, 2.82], [5.37, 0.1, 5.31], [8.17, 10.35, 5.9], [1.01, 9.57, 4.6], [3.39, 9.49, 6.23], [7.44, 9.12, 10.66], [0.25, 0.22, 10.3], [10.79, 2.5, 8.68], [7.41, 7.5, 5.45]], "Ti": [[2.87, 7.17, 4.24], [2.95, 9.06, 1.26], [1.82, 4.55, 5.13], [10.7, 2.86, 5.51], [8.58, 6.35, 3.32], [7.58, 4.9, 5.97]]}}, "density": {"method": "The volume that VASP's r²SCAN+rVV10 gave after the learned potential's quench.", "known_error": "It was 4% from the measured density (root mean square) in 45 oxide glasses and dense films.", "g_per_cm3": 2.49}, "thermal_conductivity": {"method": "Calculated by the harmonic theory of Allen and Feldman, in r²SCAN+rVV10 without spin, by our plane-wave PAW DFT code. That relaxed the cell's atoms again at its volume, to 0.003 eV/Å, and found its force constants by perturbation theory, at 500 eV and Γ. They were interpolated to 4×4×4 wavevectors, with the long-ranged forces of the Born charges. A mode's diffusivity sums its couplings to the others by the heat flux, and we gave that sum's delta function a Gaussian's standard deviation of 1.4 meV, which is four spacings of the lower half of the modes. The modes have Bose–Einstein statistics, and the structure is frozen at every temperature. Anharmonicity, the long free paths of sound waves, any electrons' heat and a film's interfaces are left out.", "known_error": "It usually reads low, and it failed its check on films. For about 55 bulk oxide glasses at room temperature, it gave a median 0.8 of the measured value, and 0.65 to 1.1 for eight in ten. About a quarter of those were measured as diffusivities, which we multiplied by our own heat capacities. For 19 oxide and nitride films the median was 0.8 too, but that range was 0.5 to 1.6, and it predicted the changes between one laboratory's films no better than assuming none. In–Zn and In–Ga–Zn oxides read 0.45 to 0.75, and no oxide of Hf or Zr could be checked. Other temperatures are nearly unchecked, and the cold values can be much lower still, as Si₃N₄'s was at 100 K.", "cautions": ["Some of these results are doubtful; see the notes after them."], "at_300_k_w_per_m_k": 0.82, "along_x_y_and_z_at_300_k_w_per_m_k": [0.828, 0.879, 0.752], "by_temperature_w_per_m_k": {"100 K": 0.434, "150 K": 0.586, "200 K": 0.69, "250 K": 0.765, "300 K": 0.82, "400 K": 0.894, "500 K": 0.94, "600 K": 0.97}, "notes_on_the_results": {"cautions": ["In this cell, some interpolated modes away from Γ are imaginary, and are left out."]}}, "dielectric_response": {"method": "Perturbation theory in r²SCAN+rVV10 by our DFT code, on a shifted 2×2×2 mesh, with the ions' part from the harmonic modes at Γ. One soft mode can dominate that part in a cell.", "known_error": "These weren't themselves checked against measurements. In 356 oxide cells both constants were a median 2% above those of a method in VASP, whose static constant erred by about 25% against measured oxides. That one was 1.6 to 1.8 times too high for five of nine films with much La or Zr, and only 0.4 to 0.6 of the four highest measured constants, those of Nb₂O₅, SrTa₂O₆, LaLuO₃ and a bismuth borate.", "electronic_dielectric_constant": 2.58, "static_dielectric_constant": 8.16, "mean_born_charges_e": {"B": 2.33, "Ca": 2.34, "O": -1.77, "Si": 3.33, "Ti": 3.91}}, "run_times": ["r²SCAN+rVV10 relaxation, perturbation theory with a field and Allen–Feldman sums in our DFT code (103 atoms): 447 s on 16 vCPUs (AMD EPYC)."]}